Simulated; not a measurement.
{"formula": "FeN2", "space_group": "Pnnm", "property": "shifts of the vibrations at Γ with pressure", "method": {"name": "harmonic modes at Γ, from force constants by displacements in r²SCAN, in cells with 2% less and more volume, with the shape and atoms relaxed, in the same magnetic order", "program": "The DFT code, with our own scripts for the modes and their slopes", "known_error": "In our only test on a metal, Sb, the slope was nearly twice the measured one, while in 14 insulators without moments, half of 62 measured slopes, all under 10 cm⁻¹ per GPa, were met within 0.4."}, "notes": ["A Grüneisen parameter is −d ln ν/d ln V, and a slope is that times the frequency over the bulk modulus, both at zero pressure and 0 K.", "In our tests, two codes' Grüneisen parameters differed by up to 0.15 for lines above 170 cm⁻¹, and mostly by up to 0.4 for those from 90 to 150, and none under 90 was compared. For a line near 90 cm⁻¹ that pressure softens fast, they were −5.9 and −4.4.", "The k-points can move a metal's low modes far: in our tests a denser mesh raised one by half in one metal, and made a large imaginary one real in another.", "The remaining notes are on the crystal's structure and ground state.", "A non-collinear magnetic order, of which none was calculated, may be lower.", "r²SCAN can give a metal moments that are too large, or that the real one lacks, and can choose the wrong order."], "caution": "Some of these results are doubtful; see the notes after them.", "structure": {"cell": {"a": 3.749, "b": 4.604, "c": 2.798}, "sites": [["Fe", "2a", 0, 0, 0], ["N", "4g", 0.1386, 0.4101, 0]], "relaxed_in": "r²SCAN", "starting_structure": "a calculated one from the Open Quantum Materials Database"}, "values": {"highest_mode_slope_cm-1_per_GPa": null, "highest_mode_gruneisen_parameter": null, "least_gruneisen_parameter_of_modes_from_50_cm-1": null, "modes": [{"frequency_cm-1": 164, "symmetry": "Au", "allowed_in": "neither Raman nor infrared", "gruneisen_parameter": 0.8, "slope_cm-1_per_GPa": 0.6, "kinetic_energy_and_motion": "Fe 89%"}, {"frequency_cm-1": 275, "symmetry": "B2u", "allowed_in": "infrared", "gruneisen_parameter": 0.77, "slope_cm-1_per_GPa": 1.0, "kinetic_energy_and_motion": "Fe 83%, N 17%"}, {"frequency_cm-1": 302, "symmetry": "B3u", "allowed_in": "infrared", "gruneisen_parameter": 1.16, "slope_cm-1_per_GPa": 1.7, "kinetic_energy_and_motion": "Fe 93%"}, {"frequency_cm-1": 391, "symmetry": "Au", "allowed_in": "neither Raman nor infrared", "gruneisen_parameter": 2.58, "slope_cm-1_per_GPa": 4.8, "kinetic_energy_and_motion": "N 89%; shifts N₂ groups"}, {"frequency_cm-1": 393, "symmetry": "B1u", "allowed_in": "infrared", "gruneisen_parameter": 2.83, "slope_cm-1_per_GPa": 5.2, "kinetic_energy_and_motion": "N 67%, Fe 33%; shifts N₂ groups"}, {"frequency_cm-1": 499, "symmetry": "B2u", "allowed_in": "infrared", "gruneisen_parameter": 2.72, "slope_cm-1_per_GPa": 6.4, "kinetic_energy_and_motion": "N 73%, Fe 27%; shifts N₂ groups"}, {"frequency_cm-1": 503, "symmetry": "B2g", "allowed_in": "Raman", "gruneisen_parameter": 1.55, "slope_cm-1_per_GPa": 3.7, "kinetic_energy_and_motion": "N 100%; turns N₂ groups"}, {"frequency_cm-1": 509, "symmetry": "B3u", "allowed_in": "infrared", "gruneisen_parameter": 2.3, "slope_cm-1_per_GPa": 5.5, "kinetic_energy_and_motion": "N 89%; shifts N₂ groups"}, {"frequency_cm-1": 512, "symmetry": "B3g", "allowed_in": "Raman", "gruneisen_parameter": 1.58, "slope_cm-1_per_GPa": 3.8, "kinetic_energy_and_motion": "N 100%; turns N₂ groups"}, {"frequency_cm-1": 588, "symmetry": "B3u", "allowed_in": "infrared", "gruneisen_parameter": 1.39, "slope_cm-1_per_GPa": 3.9, "kinetic_energy_and_motion": "N 71%, Fe 29%; shifts N₂ groups"}, {"frequency_cm-1": 598, "symmetry": "B2u", "allowed_in": "infrared", "gruneisen_parameter": 1.24, "slope_cm-1_per_GPa": 3.5, "kinetic_energy_and_motion": "N 77%, Fe 23%; shifts N₂ groups"}, {"frequency_cm-1": 656, "symmetry": "B1g", "allowed_in": "Raman", "gruneisen_parameter": 1.72, "slope_cm-1_per_GPa": 5.3, "kinetic_energy_and_motion": "N 100%; turns N₂ groups"}, {"frequency_cm-1": 671, "symmetry": "Ag", "allowed_in": "Raman", "gruneisen_parameter": 1.41, "slope_cm-1_per_GPa": 4.5, "kinetic_energy_and_motion": "N 100%; turns N₂ groups"}, {"frequency_cm-1": 1011, "symmetry": "Ag", "allowed_in": "Raman", "gruneisen_parameter": 1.14, "slope_cm-1_per_GPa": 5.5, "kinetic_energy_and_motion": "N 100%; stretches N–N"}, {"frequency_cm-1": 1049, "symmetry": "B1g", "allowed_in": "Raman", "gruneisen_parameter": null, "slope_cm-1_per_GPa": null, "kinetic_energy_and_motion": "N 100%; stretches N–N"}], "bulk_modulus_GPa": 212, "percent_change_of_axes_for_1_percent_of_volume": {"a": 0.25, "b": 0.28, "c": 0.47}}, "measured": ["Measured: bulk modulus 344 GPa (powder X-ray diffraction in a diamond anvil cell)."], "ground_state": {"method": "r²SCAN", "program": "dft", "energy_above_hull_meV_per_atom": 269, "magnetic_order": "ferromagnetic"}, "notes_on_the_results": {"notes": ["The line at 1049 cm⁻¹ moves too unevenly on the two sides to have a single slope. Squeezing and stretching give Grüneisen parameters of 0.41 and 0.77. Any other figure for such a line is the mean of the two sides', and counts as no value.", "If it's really a metal, free electrons largely hide the infrared lines.", "A separate calculation of its harmonic spectrum, by frozen waves, found no imaginary mode at its own wavevectors."]}, "run_times": {"this_property": ["r²SCAN relaxation in a fixed cell, 8 runs (6 atoms, 1,782 k-points, spin-polarised): from 9 s (1 step) to 21 s (4 steps) on 16 vCPUs (AMD EPYC), summing to 2.0 min.", "r²SCAN finite-difference Γ-point phonons with their ground state, 3 runs (6 atoms, 1,782 k-points, spin-polarised): 2.8 to 6.2 min each on 16 vCPUs, summing to 15 min.", "Together these used 4.5 vCPU-hours."]}}